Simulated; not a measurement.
{"series": "The residual resistivity of amorphous Ti–Si–N with about 10 at.% N", "what_changes": "the share of Si, in place of Ti", "about": "These values are gathered from the members' own records, and the series may have further members that aren't given here. A pair of members is compared in the methods that have both. The methods disagree on it if two put it in opposite orders, each by more than any stated margin, and it's otherwise too close to tell if one is within that margin. Signs are counted likewise. A percentage is null where the mean size is within the margin. Agreement between methods doesn't show that they're right.", "quantities": [{"quantity": "the residual resistivity, in µΩ·cm", "methods_and_checks": ["The Kubo–Greenwood formula on plane-wave DFT in VASP, with our own extrapolation from an added scattering rate η to none, in three glasses of about 140 atoms that a learned potential quenched, with their atoms at rest after relaxations by a learned potential and then PBEsol. The cells' scatter leaves a value unsure by several per cent or more, in all the methods alike, so close members' order is unsure. We haven't tested the size of the glass's cell, or the speed of its quench. This method missed its lab check on glasses. r²SCAN (or PBEsol, for one with moments) was off by a factor of 1.5 on average, where our limit for passing is 1.35, against the measured resistivities of 14 amorphous alloys of transition metals with Si, Al or N. It was too low for 12 of them, and sevenfold too low for the richest in Si. It also put two of Ti with Si in the wrong order, among three pairs that differ only in composition. All were of two elements, only one had N, and none had Cu, Ru, Rh, Ir, B, C, O or two transition metals."], "members": [{"member": "17.9 at.% Si", "note": "Its Si atoms have on average 0.0 N within 2.2 Å. So fast a quench keeps much of the melt's chemical order, and a real film may have more such bonds, and another resistivity.", "r²SCAN": 201.0, "PBEsol": 186.0, "LDA": 182.0}, {"member": "35.7 at.% Si", "note": "Its Si atoms have on average 0.0 N within 2.2 Å. So fast a quench keeps much of the melt's chemical order, and a real film may have more such bonds, and another resistivity.", "r²SCAN": 213.0, "PBEsol": 207.0, "LDA": 206.0}, {"member": "54.3 at.% Si", "note": "In our lab check, glasses with 65% of Si or more came out too low, by up to sevenfold. Its Si atoms have on average 0.1 N within 2.2 Å. So fast a quench keeps much of the melt's chemical order, and a real film may have more such bonds, and another resistivity.", "r²SCAN": 184.0, "PBEsol": 178.0, "LDA": 179.0}], "agreement": {"margin": 10.0, "all methods": {"on_each_member's_sign": {"agree": 3, "disagree": 0}, "on_each_pair's_order": {"agree": 2, "disagree": 0, "too_close_to_tell": 1}}, "PBEsol against r²SCAN": {"on_each_member's_sign": {"agree": 3, "disagree": 0}, "on_each_pair's_order": {"agree": 2, "disagree": 0, "too_close_to_tell": 1}, "mean_difference": -9.0, "mean_absolute_difference_as_percent_of_the_mean_size": 4.5, "mean_absolute_difference_in_changes_between_members_as_percent_of_their_mean_size": 31.0}, "LDA against r²SCAN": {"on_each_member's_sign": {"agree": 3, "disagree": 0}, "on_each_pair's_order": {"agree": 2, "disagree": 0, "too_close_to_tell": 1}, "mean_difference": -10.3, "mean_absolute_difference_as_percent_of_the_mean_size": 5.2, "mean_absolute_difference_in_changes_between_members_as_percent_of_their_mean_size": 48.3}}}]}